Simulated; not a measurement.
{"film": "Ru", "face": "Ru(0001)", "precursor": "Ru(tmm)(CO)3", "co_reactants": ["O3", "H2"], "abbreviations": {"tmm": "trimethylenemethane, C4H6"}, "about": "A calculated cycle of thermal atomic layer deposition (ALD), in growth on one face of the film itself, so it says nothing of nucleation on another material. Its values are calculated, and use a measurement only where they say so. The precursor and the process may never have been tried, and volatility wasn't calculated. * marks an adsorbed species, (g) a gas and (s) a solid. Formulas show which atoms are joined, and no multiple bonds.", "caveat": "In rev-vdW-DF2's tests of this slab with Cl, CO and an adatom, a finer k-mesh than the energies' moved an energy of adsorption by up to 0.01 eV (0.5%), a wider cell (where the site was the same) by 0.01 eV (0.6%), and more held layers by 0.07 eV (3.3%), where the percentages are of those energies' mean size.", "series": ["Thermal ALD on Ru(0001) with O3 and then H2, in which the metal's precursor changes", "Thermal ALD on Ru(0001) from Ru(tmm)(CO)3, in which the co-reactant changes", "Thermal ALD from Ru(tmm)(CO)3 and O3 and then H2, in which the film or its face changes"], "conditions": "Ru(tmm)(CO)3 at 10 Pa for 2 s, then O3 at 100 Pa for 10 s, then H2 at 100 Pa for 10 s, each followed by 5 s in vacuum.", "method": {"slab": "The slab was cut from the crystal at rev-vdW-DF2's lattice (a = 2.711, c = 4.276 Å), and is 6.4 Å thick, with its lowest 50% of atoms held.", "dft": "Plane-wave PAW DFT in our DFT code. Each adsorbed fragment and each step was calculated alone on a slab about 11 to 14 Å wide. Learned potentials proposed poses and paths, and rev-vdW-DF2 gave the structures and the adsorbates' harmonic vibrations. r²SCAN+rVV10, optB88-vdW and RPBE are single points on those. optB88-vdW is close kin to rev-vdW-DF2, so their agreement shows little. RPBE has no dispersion, and can leave a molecule unbound on those structures, which acts as a false barrier to its landing, so its kinetics means little for bulky precursors.", "network": "The steps were listed by rule: the loss of each ligand, the scissions of small fragments, chosen transfers of H and of ligands, and the ways to volatile products. A step outside that list may be faster. A metal complex or silane that any of our cycles doses is taken only in the pose in which it lands, even where a step makes it on the face. Some have a form that is lower by 0.2 to about 2 eV, so such a step can be far too slow. A larger ligand breaks down only by the one or two routes that a rough search with the learned potential PET-MAD found easiest, and takes H in one order. That choice matters: for one Ru precursor, adding other cycles' carbon fragments cut the growth 7 to 600 times, and the precursor's own deposition thousands of times.", "rates": "Harmonic transition-state theory, on the adsorbates' own modes less a saddle's lowest, with those under 50 cm⁻¹ raised to that, and ideal gases with their full entropy. There's no tunnelling, and equivalent paths count once. Diffusion and a molecule's landing in its adsorbed state are assumed to have no barrier. An atom joins or leaves a solid, with no barrier, as a bare adatom. On a flat face a lone one usually lies well above the solid, so the last ligand may leave more easily at a real step or island. A metal atom can also do so with one of the face's O, as at a kink, and in a further run with one halogen. Either can give etching, which may or may not be real. Where DFT's layers of a compound film's own elements, or of Al or Zn, gather into islands, atoms also pass straight between those and the solids, which can speed etching as well as growth, though a step's values are a lone adatom's. Other atoms first have to leave theirs.", "simulation": "Our own mean-field rate equations, with 15 sites a nm² and nothing fitted to measurements, ran from the clean face for up to 100 cycles. Residues can go on building up for thousands, so even a growth that isn't marked as still changing may later fall, or stop. By-products never return, one with a metal, Si or B but no C or H leaves no faster than its vapour pressure in that functional allows (where it isn't also a reactant, and the calculated solids and 100 Pa of O2 can make it up; RPBE's is often many powers of ten above the others', and can give false etching), and the face keeps its structure. In a cycle, residues stay on top and block the face, and a solid that their chemical potentials favour is only noted. The precursor was also run by itself, on the steps that all its cycles on this face share, and once more with its metal's carbides, nitrides, oxides and phosphides free to grow and one atomic layer of the film within reach. Any carbon of its own can also become graphite, with no barrier, in a third such run, and in no other. In those three its own O, and its N except on a nitride, are crowded as its other fragments are. No other solid has a surface of its own, so the model can miss the growth of an oxide that ends a real window. The cycles ended sooner only where they repeated exactly, or were very slow to integrate. Any others are marked as still changing if their deposit varied by over 5% plus 0.005 atoms a nm² in the last 30, unless they swing. A swing's mean can depend on the time steps. Bare foreign adatoms that are under 1e-20 a site name no solid, unless the face also holds islands of them, or bare carbon chains.", "crowding": "A fragment's binding weakens as in DFT's layers of it, or of one with the same two or more atoms other than H, and steeply beyond the densest, which a small cell can make too sharp for a large ligand. Any other, and NH3, is raised by the layer's spreading pressure times its van der Waals footprint, and if it's volatile by at most its binding. Any attraction in DFT's layers is left out, unless single atoms gather into islands. A gas with a calculated vapour pressure counts as volatile above 1e-4 Pa, a sharp switch that can itself start or stop the growth. Only this cycle's own layers lend their curves, so another cycle on this face may crowd the same fragment differently. A molecule that may lie on top of the layer takes almost no room, so one that evaporates slowly can pile up past a layer. A metal complex's saddle is raised as its reactants are, and any other by the mean of its two sides. There are no hydrogen bonds between unlike species, so NH3 and H2O are hindered too much. In 5678 of our rev-vdW-DF2 calculations of a fragment or a saddle in a layer of another, made after this rule was chosen, the mean rise was 0.52 eV, and 0.80 eV by this rule, whose mean error was 0.50 eV (77% of the rises' mean size). 40% of those layers were of O, CO, Cl or F, and 75% on pure metals. A full layer can jam, since a step's products need their whole size in it, which can give a false lack of growth. Growth can be very sensitive to those sizes: making one residue 7% smaller cut one cycle's a hundredfold, and giving fragments that differ only in H their own sizes, in place of one, moved some onsets by over 200 K, in several functionals alike. The model also assumes that H crowds only H, that bare metal atoms crowd only each other, that a co-reactant's own O, N, halogen, Si, B, Al or Zn species crowd only each other (but for O beside a halide or oxide precursor), and that all the rest crowd each other. In DFT's layers those groups do crowd each other. The assumption stands in for a real layer's defects and for reactions on top of it, so the groups' amounts can add up to more than a real face holds. One further run has a single group. Where a layer was calculated in two cells, and its lone fragment binds more strongly in the wider one than in the narrower, that gain is left out, as is any smaller repulsion."}, "checks_against_measurements": ["This model missed our pass mark against published processes (70% of each outcome right, and temperatures within 50 K, better than guessing their median and 75% in order). So did an earlier version, whose cases guided its changes. It ran at its own doses, on flat faces, and is fitted to no case, but wasn't built blind to any. Growth counted, self-limited or not, at any temperature that the paper tried, unless one foreign solid stayed favoured. The figures are rev-vdW-DF2's. Its new cases are too few for a pass. Of 6 processes that grew the metal, it grew it in 3, but all of those are just old cases with one more dose. In 6 that grew an oxide or a nitride, it grew no metal, but nothing else either. For 7 precursors, its temperatures of decomposition were a mean 219 K from the published ones (42% of the absolute temperature; +162 K with its sign), or 120 K (23%; +40 K) if their carbon can become graphite, against 85 K for guessing their median. Many of the published ones are only upper bounds, and one is disputed. On the old cases, which are no test of the changes, it grew the metal in 19 of the 24 that did (RPBE in 4, and rev-vdW-DF2 in 2 if every adsorbate crowds every other), and wrongly in 3 of the 11 that didn't. It was off by 78 K (16%; +58 K) in 18 lowest reported temperatures of growth, against 47 K for guessing, and by 267 K (50%; +255 K) in 8 of decomposition, or 126 K (24%; +37 K) with graphite, against 86 K. Temperatures outside 50 to 650 °C count as those ends, and without graphite 9 of the 15 precursors didn't decompose below 650 °C. Most of the processes that grew the metal burn the ligands of Ru, Rh or Ir, and none confirms the model's growth from a chloride, or of a silicide or an aluminide.", "Against the tabulated enthalpies of 26 whole reactions of 12 precursors (halides, carbonyls and RuO₄), for each molecule of precursor, the mean absolute error was 1.57 eV (47% of the mean size) in rev-vdW-DF2, 1.59 (47%) in r²SCAN+rVV10, 1.94 (57%) in optB88-vdW and 1.76 (52%) in RPBE. Every one was too far uphill in every method, so the methods' spread doesn't show this error. VASP repeated three of them in all but RPBE, and was a further 0.05 to 0.36 eV uphill (2% to 13% of the error). In rev-vdW-DF2, 93 differences between them of over 0.3 eV (5.1 on average) were 15% off, and 95% had the right sign. So rev-vdW-DF2 missed our pass mark (0.5 eV and 15%). For 3 that burn two precursors' ligands, the mean absolute error was 5.53 eV (8.9% of the mean size) in rev-vdW-DF2, 4.46 (7.1%) in r²SCAN+rVV10, 5.67 (9.1%) in optB88-vdW and 4.88 (7.8%) in RPBE. So rev-vdW-DF2 missed our pass mark (the same).", "Against 15 barriers of small molecules on Ru, Rh, Ir and NiAl, derived from measurements (three are those of functionals that match molecular beams, one of them RPBE), the mean absolute error was 0.41 eV (46% of the mean size) in rev-vdW-DF2, 0.50 (55%) in r²SCAN+rVV10, 0.35 (39%) in optB88-vdW and 0.16 (18%) in RPBE. On average rev-vdW-DF2 put the 7 from the gas 0.56 eV (77%) too low, the 5 splittings on the surface 0.29 eV (31%) too low and the 3 recombinations 0.28 eV (22%) too high. In rev-vdW-DF2, 29 differences between them of over 0.2 eV (0.87 on average) were 58% off, and 86% had the right sign. So rev-vdW-DF2 missed our pass mark (0.2 eV and 25%, with differences under 50% off and 85% right in sign). RPBE met it. Trends between faces are barely tested. No measured case had a halogen, a precursor or a large ligand, or was on Mo or a silicide.", "Against 9 binding energies of H, O and small molecules on Ru, Rh and Ir, derived from measurements, the mean absolute error was 0.33 eV (29% of the mean size) in rev-vdW-DF2, 0.49 (43%) in r²SCAN+rVV10, 0.33 (29%) in optB88-vdW and 0.29 (25%) in RPBE. In rev-vdW-DF2, all of them were too strong. RPBE's error is mostly that of NH₃ and two alkanes, which it binds too weakly or not at all. In rev-vdW-DF2, 7 differences between them of over 0.2 eV (0.61 on average) were 25% off, and 100% had the right sign. So rev-vdW-DF2 missed our pass mark (0.2 eV and 25%, with differences under 50% off and 85% right in sign). Trends between faces are barely tested. No measured case had a halogen, a precursor or a large ligand, or was on Mo or a compound."], "this_network": {"fragments": 74, "steps": {"with a saddle": 128, "with no saddle on their lowest proposed path": 3, "with an estimated top": 3, "dropped, since a fragment of theirs falls apart by itself": 1}, "layers": 11}, "how_steps_are_given": "Each functional's list is the reaction energy and the barrier (electronic, in eV), and log10 of the rate constant per second at 200, 300 and 400 °C. All are for the bare face, and count from reactants that lie apart, so crowding changes them. A rate is the constant times each reactant's coverage, and a landing's is for one site at its dose's pressure. The bonds and the prefactor are rev-vdW-DF2's, and the prefactor goes with the electronic barrier at 300 °C. The lists of fastest steps rank only scissions, chosen transfers and desorption, and not additions or most other reverse steps, which may be faster.", "cycle": {"simulation": "rev-vdW-DF2's at 250 °C", "outcome": "self-limited growth", "its last cycle's balance for each Ru atom, to two figures, without traces but with side reactions, which an endless supply of gas can make huge": "Ru(tmm)(CO)3(g) + 4.2e+06 O3(g) → Ru(s) + 4 CO2(g) + 3 CO(g) + 6.3e+06 O2(g) + 3 H2O(g)", "route": "One closed route along that cycle's net flows, for one unit of Ru. Others run beside it, so its net reaction needn't be the balance. On balance this route takes up no H2.", "net": {"reaction": "Ru(tmm)(CO)3(g) + 11 O3(g) → Ru(s) + 4 CO2(g) + 3 CO(g) + 11 O2(g) + 3 H2O(g)", "electronic energy, and free energy at 200, 300 and 400 °C with each gas at 1 bar, in eV": {"rev-vdW-DF2": [-35.2, -41.36, -42.66, -43.92], "r²SCAN+rVV10": [-40.21, -46.37, -47.66, -48.93], "optB88-vdW": [-35.79, -41.95, -43.25, -44.51], "RPBE": [-36.82, -42.98, -44.28, -45.54]}, "agreement": "The functionals agree on the sign at 300 °C, where they differ by up to 5.00 eV, or 11% of its mean size.", "by_other_methods": {"about": "Enthalpy at 298 K, partly from measurement. The gases and the solid's free atoms are in each method, in Gaussians, with rev-vdW-DF2's vibrations. The atoms condense by their elements' measured enthalpies of sublimation (CRC Handbook, 2000), and a compound forms from its elements in rev-vdW-DF2. It has no spin–orbit coupling, whose lowering of a heavy atom would put deposition further downhill. No rate or simulation uses it. Against the tabulated enthalpies of 12 reductions of gaseous halides and oxides by H₂, the mean absolute error was 0.46 eV (20% of the mean size) in ωB97M-V, 0.55 (23%) in ωB97M(2) and 0.35 (15%) in CCSD(T). So ωB97M-V missed our pass mark (0.5 eV and 15%). On the 26 reactions by which the slabs' methods were checked, the mean absolute error was 0.72 eV (21% of the mean size) in ωB97M-V, 0.85 (25%) in ωB97M(2) and 0.32 (9.4%) in CCSD(T). On the 3 that burn ligands, the mean absolute error was 1.68 eV (2.7% of the mean size) in ωB97M-V, 1.68 (2.7%) in ωB97M(2) and 0.32 (2.1%) in CCSD(T) (on the 1 that gave a value). No scored case had Rh or Ir.", "enthalpy_at_25_°C_eV": {"CCSD(T)": -40.28, "ωB97M-V": -44.05, "ωB97M(2)": -42.77}}}, "doses": [{"dose": "Ru(tmm)(CO)3", "sum": "Ru(tmm)(CO)3(g) → Ru(s) + 4/3 CHCC* + 3 CO(g) + 7/3 H2(g)", "steps": [{"step": "Ru(tmm)(CO)3(g) → Ru(tmm)(CO)3*", "rev-vdW-DF2": [-3.4, 0.0, 3.7, 3.7, 3.6], "r²SCAN+rVV10": [-4.0, 0.0, 3.7, 3.7, 3.6], "optB88-vdW": [-3.22, 0.0, 3.7, 3.7, 3.6], "RPBE": [-1.07, 0.0, 3.7, 3.7, 3.6]}, {"step": "Ru(tmm)(CO)3* → Ru(CH2C(CH)CH2)(CO)3* + H*", "rev-vdW-DF2": [-0.92, 0.36, 10.1, 10.5, 10.9], "r²SCAN+rVV10": [-1.0, 0.38, 9.9, 10.4, 10.8], "optB88-vdW": [-0.76, 0.49, 8.8, 9.5, 10.0], "RPBE": [-0.58, 0.59, 7.6, 8.5, 9.2], "bonds_at_the_saddle": "C–H 1.55 Å", "log10_prefactor": 13.7}, {"step": "Ru(CH2C(CH)CH2)(CO)3* → Ru(CO)3* + CH2C(CH)CH2*", "note": "Its top isn't a converged saddle, but is held where a learned potential's was.", "rev-vdW-DF2": [-0.03, 0.51, 7.8, 8.9, 9.6], "r²SCAN+rVV10": [-0.03, 0.59, 7.0, 8.2, 9.0], "optB88-vdW": [-0.05, 0.41, 8.9, 9.8, 10.4], "RPBE": [-0.11, 0.17, 11.4, 11.8, 12.1], "log10_prefactor": 13.4}, {"step": "Ru(CO)3* → Ru(CO)2* + CO*", "note": "Its top isn't a converged saddle, but is held where a learned potential's was.", "rev-vdW-DF2": [-0.11, 0.21, 11.0, 11.3, 11.6], "r²SCAN+rVV10": [-0.18, 0.24, 10.7, 11.1, 11.4], "optB88-vdW": [-0.08, 0.23, 10.8, 11.2, 11.5], "RPBE": [-0.05, 0.26, 10.4, 10.9, 11.2], "log10_prefactor": 13.2}, {"step": "CH2C(CH)CH2* → CH2C(C)CH2* + H*", "rev-vdW-DF2": [-0.33, 0.27, 11.1, 11.5, 11.8], "r²SCAN+rVV10": [-0.38, 0.26, 11.2, 11.6, 11.8], "optB88-vdW": [-0.29, 0.3, 10.7, 11.2, 11.5], "RPBE": [-0.29, 0.3, 10.7, 11.2, 11.5], "bonds_at_the_saddle": "C–H 1.59 Å", "log10_prefactor": 13.8}, {"step": "CH2C(C)CH2* → CH2C(C)CH* + H*", "rev-vdW-DF2": [0.1, 0.64, 7.6, 8.6, 9.3], "r²SCAN+rVV10": [0.06, 0.63, 7.7, 8.7, 9.4], "optB88-vdW": [0.21, 0.74, 6.5, 7.7, 8.5], "RPBE": [0.19, 0.72, 6.8, 7.9, 8.7], "bonds_at_the_saddle": "C–H 1.65 Å", "log10_prefactor": 14.2}, {"step": "CH2C(C)CH* → CH2CC* + CH*", "rev-vdW-DF2": [-0.5, 0.8, 5.6, 7.0, 8.0], "r²SCAN+rVV10": [-0.6, 0.85, 5.0, 6.5, 7.6], "optB88-vdW": [-0.48, 0.77, 5.9, 7.2, 8.2], "RPBE": [-0.49, 0.66, 7.0, 8.2, 9.0], "bonds_at_the_saddle": "C–C 1.87 Å", "log10_prefactor": 14.0}, {"step": "Ru(CO)2* → Ru(CO)* + CO*", "rev-vdW-DF2": [0.18, 0.41, 9.1, 9.9, 10.5], "r²SCAN+rVV10": [0.25, 0.51, 8.0, 9.0, 9.7], "optB88-vdW": [0.07, 0.33, 10.0, 10.6, 11.1], "RPBE": [-0.23, 0.13, 12.1, 12.4, 12.6], "bonds_at_the_saddle": "Ru–O 3.27 Å", "log10_prefactor": 13.5}, {"step": "CH2CC* → CHCC* + H*", "rev-vdW-DF2": [-0.01, 0.69, 6.7, 7.8, 8.6], "r²SCAN+rVV10": [-0.09, 0.67, 7.0, 8.0, 8.8], "optB88-vdW": [0.07, 0.77, 5.9, 7.1, 8.0], "RPBE": [0.12, 0.8, 5.5, 6.8, 7.8], "bonds_at_the_saddle": "C–H 1.55 Å", "log10_prefactor": 13.9}, {"step": "Ru(CO)* → Ru* + CO*", "rev-vdW-DF2": [-0.19, 0.27, 10.0, 10.5, 10.9], "r²SCAN+rVV10": [-0.21, 0.27, 9.9, 10.5, 10.8], "optB88-vdW": [-0.22, 0.26, 10.1, 10.5, 10.9], "RPBE": [-0.22, 0.31, 9.6, 10.2, 10.6], "bonds_at_the_saddle": "Ru–C 2.84 Å", "log10_prefactor": 12.9}, {"step": "CO* → CO(g)", "times": "3", "rev-vdW-DF2": [2.03, 2.03, -5.3, -1.7, 0.8], "r²SCAN+rVV10": [2.22, 2.22, -7.3, -3.4, -0.6], "optB88-vdW": [1.99, 1.99, -4.8, -1.3, 1.1], "RPBE": [1.65, 1.65, -1.2, 1.7, 3.7], "log10_prefactor": 16.2}, {"step": "2 CH* → C2H2*", "times": "1/3", "rev-vdW-DF2": [0.42, 1.22, -0.2, 2.1, 3.7], "r²SCAN+rVV10": [0.53, 1.34, -1.6, 1.0, 2.7], "optB88-vdW": [0.45, 1.23, -0.4, 2.0, 3.6], "RPBE": [0.38, 1.17, 0.3, 2.5, 4.1], "bonds_at_the_saddle": "C–C 2.09 Å", "log10_prefactor": 12.8}, {"step": "C2H2* → CHC* + H*", "times": "1/3", "rev-vdW-DF2": [-0.07, 0.68, 7.3, 8.3, 9.1], "r²SCAN+rVV10": [-0.15, 0.65, 7.6, 8.6, 9.4], "optB88-vdW": [-0.02, 0.73, 6.7, 7.9, 8.8], "RPBE": [-0.01, 0.74, 6.6, 7.8, 8.7], "bonds_at_the_saddle": "C–H 1.59 Å", "log10_prefactor": 14.3}, {"step": "CHC* → C2* + H*", "times": "1/3", "rev-vdW-DF2": [0.48, 1.31, 0.7, 2.9, 4.5], "r²SCAN+rVV10": [0.42, 1.31, 0.7, 2.9, 4.5], "optB88-vdW": [0.52, 1.35, 0.3, 2.6, 4.2], "RPBE": [0.55, 1.37, 0.0, 2.4, 4.0], "bonds_at_the_saddle": "C–H 1.60 Å", "log10_prefactor": 14.4}, {"step": "C2* + CH* → CHCC*", "times": "1/3", "rev-vdW-DF2": [0.22, 1.22, -0.2, 2.1, 3.7], "r²SCAN+rVV10": [0.32, 1.34, -1.4, 1.1, 2.8], "optB88-vdW": [0.2, 1.21, 0.0, 2.2, 3.8], "RPBE": [0.18, 1.19, 0.1, 2.3, 3.9], "bonds_at_the_saddle": "C–C 2.40 Å", "log10_prefactor": 12.8}, {"step": "2 H* → H2*, with no saddle by assumption", "times": "7/3", "note": "Many starts of H2* fell apart as they relaxed on the learned potential PET-MAD, so the simulation lets it split and rejoin with no saddle, beside any path that has one. DFT didn't test that.", "reaction_energy_eV": {"rev-vdW-DF2": 0.71, "r²SCAN+rVV10": 0.77, "optB88-vdW": 0.67, "RPBE": 0.66}}, {"step": "H2* → H2(g)", "times": "7/3", "rev-vdW-DF2": [0.52, 0.52, 9.1, 9.9, 10.5], "r²SCAN+rVV10": [0.69, 0.69, 7.3, 8.5, 9.3], "optB88-vdW": [0.44, 0.44, 9.9, 10.6, 11.1], "RPBE": [0.28, 0.28, 11.6, 12.0, 12.3], "log10_prefactor": 14.5}, {"step": "Ru* → Ru(s)", "reaction_energy_eV": {"rev-vdW-DF2": -1.34, "r²SCAN+rVV10": -1.37, "optB88-vdW": -1.26, "RPBE": -1.24}}]}, {"dose": "O3", "sum": "11 O3(g) + 4/3 CHCC* → 4 CO2(g) + 2/3 H2(g) + 11 O2(g) + 3 O*", "steps": [{"step": "O3(g) → O2* + O*", "times": "11", "note": "No minimum was found for O3*, whose pieces stand for it.", "rev-vdW-DF2": [-5.37, 0.0, 5.1, 5.0, 5.0], "r²SCAN+rVV10": [-5.83, 0.0, 5.1, 5.0, 5.0], "optB88-vdW": [-5.46, 0.0, 5.1, 5.0, 5.0], "RPBE": [-4.38, 0.0, 5.1, 5.0, 5.0]}, {"step": "CHCC* → C2* + CH*", "times": "4/3", "rev-vdW-DF2": [-0.22, 1.0, 2.4, 4.2, 5.4], "r²SCAN+rVV10": [-0.32, 1.02, 2.2, 4.0, 5.3], "optB88-vdW": [-0.2, 1.01, 2.3, 4.1, 5.4], "RPBE": [-0.18, 1.01, 2.3, 4.1, 5.4], "bonds_at_the_saddle": "C–C 2.40 Å", "log10_prefactor": 13.0}, {"step": "C2* + O* → CCO*", "times": "4/3", "rev-vdW-DF2": [0.15, 2.1, -9.1, -5.2, -2.5], "r²SCAN+rVV10": [0.38, 2.34, -11.6, -7.3, -4.2], "optB88-vdW": [0.06, 2.11, -9.2, -5.3, -2.5], "RPBE": [-0.3, 2.02, -8.3, -4.5, -1.9], "bonds_at_the_saddle": "C–O 1.78 Å", "log10_prefactor": 13.3}, {"step": "CCO* → CO* + C*", "times": "4/3", "rev-vdW-DF2": [-0.63, 0.38, 9.0, 9.6, 10.0], "r²SCAN+rVV10": [-0.81, 0.31, 9.7, 10.2, 10.6], "optB88-vdW": [-0.62, 0.43, 8.4, 9.2, 9.7], "RPBE": [-0.59, 0.44, 8.4, 9.1, 9.6], "bonds_at_the_saddle": "C–C 1.76 Å", "log10_prefactor": 13.0}, {"step": "O2* → O2(g)", "times": "11", "rev-vdW-DF2": [1.0, 1.0, 5.8, 7.5, 8.7], "r²SCAN+rVV10": [0.82, 0.82, 7.7, 9.1, 10.1], "optB88-vdW": [1.02, 1.02, 5.5, 7.3, 8.5], "RPBE": [0.36, 0.36, 12.6, 13.1, 13.1], "log10_prefactor": 16.3}, {"step": "CH* → C* + H*", "times": "4/3", "rev-vdW-DF2": [0.05, 0.84, 5.2, 6.6, 7.6], "r²SCAN+rVV10": [-0.04, 0.82, 5.4, 6.8, 7.8], "optB88-vdW": [0.11, 0.9, 4.6, 6.1, 7.2], "RPBE": [0.12, 0.9, 4.7, 6.2, 7.2], "bonds_at_the_saddle": "C–H 1.62 Å", "log10_prefactor": 14.1}, {"step": "C* + O* → CO*", "times": "8/3", "rev-vdW-DF2": [0.25, 2.28, -10.4, -6.1, -3.2], "r²SCAN+rVV10": [0.44, 2.51, -12.7, -8.1, -4.8], "optB88-vdW": [0.18, 2.3, -10.6, -6.3, -3.3], "RPBE": [-0.21, 2.21, -9.6, -5.5, -2.6], "bonds_at_the_saddle": "C–O 1.77 Å", "log10_prefactor": 13.9}, {"step": "CO* + O* → CO2*", "times": "4", "rev-vdW-DF2": [1.39, 1.67, -4.9, -1.8, 0.4], "r²SCAN+rVV10": [1.45, 1.85, -6.7, -3.3, -0.9], "optB88-vdW": [1.46, 1.68, -5.0, -1.9, 0.3], "RPBE": [1.5, 1.68, -4.9, -1.8, 0.3], "bonds_at_the_saddle": "O–C 1.69 Å", "log10_prefactor": 12.9}, {"step": "CO2* → CO2(g)", "times": "4", "rev-vdW-DF2": [0.5, 0.5, 10.9, 11.8, 12.4], "r²SCAN+rVV10": [0.74, 0.74, 8.3, 9.7, 10.6], "optB88-vdW": [0.45, 0.45, 11.4, 12.2, 12.8], "RPBE": [-0.37, 0.0, 13.0, 13.1, 13.1], "log10_prefactor": 16.2}, {"step": "2 H* → H2*, with no saddle by assumption", "times": "2/3", "values": "as above"}, {"step": "H2* → H2(g)", "times": "2/3", "values": "as above"}]}, {"dose": "H2", "sum": "3 H2(g) + 3 O* → 3 H2O(g)", "steps": [{"step": "H2(g) → H2*", "times": "3", "rev-vdW-DF2": [-0.52, 0.0, 5.8, 5.7, 5.7], "r²SCAN+rVV10": [-0.69, 0.0, 5.8, 5.7, 5.7], "optB88-vdW": [-0.44, 0.0, 5.8, 5.7, 5.7], "RPBE": [-0.28, 0.0, 5.8, 5.7, 5.7]}, {"step": "H2* → 2 H*, with no saddle by assumption", "times": "3", "note": "Many starts of H2* fell apart as they relaxed on the learned potential PET-MAD, so the simulation lets it split and rejoin with no saddle, beside any path that has one. DFT didn't test that.", "reaction_energy_eV": {"rev-vdW-DF2": -0.71, "r²SCAN+rVV10": -0.77, "optB88-vdW": -0.67, "RPBE": -0.66}}, {"step": "H* + O* → OH*", "times": "6", "rev-vdW-DF2": [0.73, 1.64, -3.7, -0.7, 1.5], "r²SCAN+rVV10": [0.81, 1.77, -5.1, -1.8, 0.5], "optB88-vdW": [0.7, 1.64, -3.7, -0.7, 1.5], "RPBE": [0.67, 1.62, -3.5, -0.5, 1.6], "bonds_at_the_saddle": "O–H 1.33 Å", "log10_prefactor": 13.8}, {"step": "2 OH* → H2O* + O*", "times": "3", "rev-vdW-DF2": [-0.2, 0.33, 9.9, 10.3, 10.6], "r²SCAN+rVV10": [-0.18, 0.43, 8.9, 9.5, 10.0], "optB88-vdW": [-0.21, 0.33, 9.9, 10.4, 10.7], "RPBE": [-0.39, 0.18, 11.5, 11.7, 11.8], "bonds_at_the_saddle": "O–H 1.30 Å, H–O 1.16 Å", "log10_prefactor": 13.3}, {"step": "H2O* → H2O(g)", "times": "3", "rev-vdW-DF2": [0.61, 0.61, 9.0, 9.9, 10.6], "r²SCAN+rVV10": [0.74, 0.74, 7.6, 8.8, 9.6], "optB88-vdW": [0.61, 0.61, 9.0, 10.0, 10.6], "RPBE": [0.17, 0.17, 13.0, 13.1, 13.1], "log10_prefactor": 15.3}]}]}, "competing_reactions": {"fastest_steps_of_each_reactant_and_ligand": {"Ru(tmm)(CO)3*": [{"step": "Ru(tmm)(CO)3* → Ru(CH2C(CH)CH2)(CO)3* + H*", "values": "as above"}, {"step": "Ru(tmm)(CO)3* → Ru(tmm)(CO)2* + CO*", "rev-vdW-DF2": [-0.79, 0.26, 9.1, 9.7, 10.1], "r²SCAN+rVV10": [-0.8, 0.28, 8.9, 9.4, 9.9], "optB88-vdW": [-0.86, 0.24, 9.4, 9.9, 10.2], "RPBE": [-0.97, 0.3, 8.7, 9.3, 9.8], "bonds_at_the_saddle": "Ru–C 2.22 Å", "log10_prefactor": 11.9}, {"step": "Ru(tmm)(CO)3* → Ru(CO)3* + tmm*", "note": "Its top is the highest of several saddles.", "rev-vdW-DF2": [-1.14, 0.41, 8.4, 9.1, 9.6], "r²SCAN+rVV10": [-1.18, 0.39, 8.6, 9.3, 9.7], "optB88-vdW": [-1.15, 0.49, 7.6, 8.4, 9.0], "RPBE": [-1.01, 0.68, 5.6, 6.8, 7.6], "bonds_at_the_saddle": "Ru–C 2.17 Å", "log10_prefactor": 12.7}, {"step": "Ru(tmm)(CO)3* → Ru(tmm)(CO)3(g)", "rev-vdW-DF2": [3.4, 3.4, -18.3, -12.0, -7.5], "r²SCAN+rVV10": [4.0, 4.0, -24.7, -17.2, -12.0], "optB88-vdW": [3.22, 3.22, -16.4, -10.3, -6.1], "RPBE": [1.07, 1.07, 6.5, 8.5, 9.9], "log10_prefactor": 17.9}], "H2*": [{"step": "H2* → 2 H*", "rev-vdW-DF2": [-0.71, 0.04, 13.0, 13.1, 13.1], "r²SCAN+rVV10": [-0.77, 0.02, 13.0, 13.1, 13.1], "optB88-vdW": [-0.67, 0.05, 13.0, 13.1, 13.1], "RPBE": [-0.66, 0.04, 13.0, 13.1, 13.1], "bonds_at_the_saddle": "H–H 1.18 Å", "log10_prefactor": 13.4}, {"step": "H2* → H2(g)", "values": "as above"}], "tmm*": [{"step": "tmm* → CH2C(CH)CH2* + H*", "rev-vdW-DF2": [0.2, 0.77, 6.4, 7.6, 8.4], "r²SCAN+rVV10": [0.14, 0.75, 6.6, 7.7, 8.5], "optB88-vdW": [0.34, 0.91, 5.0, 6.4, 7.4], "RPBE": [0.33, 0.88, 5.2, 6.6, 7.6], "bonds_at_the_saddle": "C–H 1.60 Å", "log10_prefactor": 14.4}, {"step": "tmm* + O* → CH2C(CH)CH2* + OH*", "rev-vdW-DF2": [0.93, 1.88, -5.0, -1.8, 0.5], "r²SCAN+rVV10": [0.95, 1.96, -5.8, -2.5, -0.1], "optB88-vdW": [1.04, 2.02, -6.5, -3.0, -0.6], "RPBE": [0.99, 1.97, -6.0, -2.6, -0.2], "bonds_at_the_saddle": "C–H 1.50 Å, H–O 1.24 Å", "log10_prefactor": 14.8}], "CO*": [{"step": "CO* → CO(g)", "values": "as above"}, {"step": "CO* → C* + O*", "rev-vdW-DF2": [-0.25, 2.03, -8.7, -5.1, -2.5], "r²SCAN+rVV10": [-0.44, 2.07, -9.1, -5.4, -2.8], "optB88-vdW": [-0.18, 2.13, -9.8, -5.9, -3.2], "RPBE": [0.21, 2.42, -12.9, -8.5, -5.4], "bonds_at_the_saddle": "C–O 1.77 Å", "log10_prefactor": 12.8}]}, "the_precursor_alone": {"about": "One dose and purge of the precursor on the clean face at 400 °C, in rev-vdW-DF2's simulation.", "gases_given_off_less_taken_up_per_nm2": {"CO(g)": 13, "H2(g)": 10, "Ru(tmm)(CO)3(g)": -4.3, "C2H2(g)": 2.2, "CH3CCH(g)": 0.023}, "left_on_each_nm2": {"C2*": 5.3, "CHC*": 0.43, "CH2CC*": 0.36, "CH*": 0.33, "C*": 0.052}, "one_of_its_routes": "Ru(tmm)(CO)3(g) → Ru(s) + C2H2(g) + 3 CO(g) + 2 H2(g) + C2*", "steps": [{"step": "Ru(tmm)(CO)3(g) → Ru(tmm)(CO)3*", "values": "as above"}, {"step": "Ru(tmm)(CO)3* → Ru(CH2C(CH)CH2)(CO)3* + H*", "values": "as above"}, {"step": "Ru(CH2C(CH)CH2)(CO)3* → Ru(CO)3* + CH2C(CH)CH2*", "values": "as above"}, {"step": "Ru(CO)3* → Ru(CO)2* + CO*", "values": "as above"}, {"step": "CH2C(CH)CH2* → CH2C(C)CH2* + H*", "values": "as above"}, {"step": "CH2C(C)CH2* → CH2C(C)CH* + H*", "values": "as above"}, {"step": "CH2C(C)CH* → CH2CC* + CH*", "values": "as above"}, {"step": "Ru(CO)2* → Ru(CO)* + CO*", "values": "as above"}, {"step": "CH2CC* → CH2C* + C*", "rev-vdW-DF2": [-0.57, 1.02, 2.2, 4.1, 5.4], "r²SCAN+rVV10": [-0.69, 1.01, 2.3, 4.1, 5.4], "optB88-vdW": [-0.57, 1.03, 2.1, 4.0, 5.3], "RPBE": [-0.53, 1.03, 2.1, 4.0, 5.3], "bonds_at_the_saddle": "C–C 2.02 Å", "log10_prefactor": 13.1}, {"step": "Ru(CO)* → Ru* + CO*", "values": "as above"}, {"step": "CH2C* → CHC* + H*", "rev-vdW-DF2": [-0.1, 0.81, 6.2, 7.5, 8.4], "r²SCAN+rVV10": [-0.18, 0.77, 6.6, 7.8, 8.7], "optB88-vdW": [0.03, 0.94, 4.8, 6.3, 7.4], "RPBE": [0.05, 0.93, 4.9, 6.4, 7.4], "bonds_at_the_saddle": "C–H 1.48 Å", "log10_prefactor": 14.6}, {"step": "CHC* → C2* + H*", "values": "as above"}, {"step": "CO* → CO(g)", "times": "3", "values": "as above"}, {"step": "C* + H* → CH*", "rev-vdW-DF2": [-0.05, 0.79, 4.9, 6.4, 7.5], "r²SCAN+rVV10": [0.04, 0.86, 4.2, 5.8, 7.0], "optB88-vdW": [-0.11, 0.79, 5.0, 6.4, 7.5], "RPBE": [-0.12, 0.78, 5.1, 6.6, 7.6], "bonds_at_the_saddle": "C–H 1.62 Å", "log10_prefactor": 13.4}, {"step": "2 CH* → C2H2*", "values": "as above"}, {"step": "C2H2* → C2H2(g)", "rev-vdW-DF2": [3.22, 3.22, -17.1, -11.2, -7.1], "r²SCAN+rVV10": [3.5, 3.5, -20.1, -13.7, -9.2], "optB88-vdW": [3.0, 3.0, -14.8, -9.3, -5.5], "RPBE": [2.42, 2.42, -8.7, -4.2, -1.1], "log10_prefactor": 17.1}, {"step": "2 H* → H2*, with no saddle by assumption", "times": "2", "values": "as above"}, {"step": "H2* → H2(g)", "times": "2", "values": "as above"}, {"step": "Ru* → Ru(s)", "values": "as above"}]}, "by_thermodynamics": {"about": "Each reactant's most favourable overall reaction by itself or with the film, whatever its rate, among the calculated solids and this network's gases, by rev-vdW-DF2's free energy at 300 °C.", "Ru(tmm)(CO)3": {"reaction": "Ru(tmm)(CO)3(g) → Ru(s) + 4 C(s) + 3/2 CO2(g) + 3/2 CH4(g)", "electronic energy, and free energy at 200, 300 and 400 °C with each gas at 1 bar, in eV": {"rev-vdW-DF2": [-3.36, -4.34, -4.53, -4.72], "r²SCAN+rVV10": [-3.42, -4.4, -4.59, -4.78], "optB88-vdW": [-3.28, -4.26, -4.45, -4.64], "RPBE": [-2.65, -3.63, -3.83, -4.01]}, "agreement": "The functionals agree on the sign at 300 °C, where they differ by up to 0.76 eV, or 17% of its mean size."}, "O3": {"reaction": "3/2 Ru(s) + O3(g) → 3/2 RuO2(s)", "electronic energy, and free energy at 200, 300 and 400 °C with each gas at 1 bar, in eV": {"rev-vdW-DF2": [-6.59, -5.51, -5.3, -5.09], "r²SCAN+rVV10": [-7.4, -6.32, -6.11, -5.9], "optB88-vdW": [-7.05, -5.96, -5.75, -5.54], "RPBE": [-5.23, -4.15, -3.94, -3.73]}, "agreement": "The functionals agree on the sign at 300 °C, where they differ by up to 2.17 eV, or 41% of its mean size."}, "H2": "none"}, "decomposition_in_the_gas": {"method": "Single points in Gaussian bases in our DFT code, on PBE0-D3(BJ) structures, for the single steps that a search with the learned potential OrbMol-v2 found likeliest. Saddles have transition-state theory's rates, and bonds that break without one a ceiling, from rejoining at every collision. The rates are for 10 Pa of the vapour in 100 Pa of N2, and are forward ones alone, so less is lost where the products rejoin. Surfaces, chains and routes of several steps aren't counted, and can be far faster. Against 5 measured rates of silanes' and aluminium alkyls' eliminations at high pressure, the rates were off by a mean factor of 18.1 in ωB97M-V, 19.8 in PBE0-D3(BJ) and 86.0 in r²SCAN-D4. As free-energy barriers, in ωB97M-V, 8 differences between them of over 0.2 eV (0.68 on average) were 29% off, and 100% had the right sign. So ωB97M-V missed our pass mark (tenfold, with differences under 50% off and 85% right in sign). No transition metal's rate was checked, nor the slowing at low pressure. These rates aren't in the simulation.", "Ru(tmm)(CO)3": {"fastest_at_400_°C": "Ru(tmm)(CO)3 → Ru(tmm)(CO)2 + CO", "log10 of a ceiling on the calculated channels' forward rate per second at 200, 300 and 400 °C": {"ωB97M-V": [-0.9, 2.5, 4.6], "PBE0-D3(BJ)": [-3.2, 0.6, 3.2], "r²SCAN-D4": [-3.7, 0.2, 2.9], "ωB97M(2)": [-2.6, 1.1, 3.6], "CCSD(T)": [-1.5, 2.0, 4.3]}}, "O3": {"fastest_at_400_°C": "O3 → O2 + O", "log10 of a ceiling on the calculated channels' forward rate per second at 200, 300 and 400 °C": {"ωB97M-V": [0.5, 1.8, 2.7], "PBE0-D3(BJ)": [0.5, 1.8, 2.7], "r²SCAN-D4": [-1.4, 0.2, 1.4], "ωB97M(2)": [0.3, 1.6, 2.5], "CCSD(T)": [-1.6, 0.1, 1.3]}}, "H2": {"fastest_at_400_°C": "H2 → 2 H", "log10 of a ceiling on the calculated channels' forward rate per second at 200, 300 and 400 °C": {"ωB97M-V": [-39.8, -31.6, -25.8], "PBE0-D3(BJ)": [-38.0, -30.1, -24.5], "r²SCAN-D4": [-39.4, -31.3, -25.6], "ωB97M(2)": [-39.8, -31.6, -25.8], "CCSD(T)": [-40.2, -31.9, -26.1]}}}}, "simulated_growth": {"about": "Simulated every 25 °C. Growth is the metal's atoms a nm² in the last cycle, and counts from 0.15. It's unlimited, as in chemical vapour deposition, if it's over 30 or if a dose of the precursor by itself still deposits over a quarter as much after 200 to 1,900 s of it, on the shared steps, which lack any traps or routes that this cycle's add. That deposit may then still be changing, by tenfold or more. What one reactant deposits otherwise is named at about that share, and etching is a net loss of the metal. Such rates assume an endless supply of gas. Self-limited growth needn't be saturated, since the cycle may clear the residues that stop a reactant by itself. A window is where growth is self-limited, the metal's share of the deposit is within 9 at.% of the film's, the precursor doesn't go on depositing with its residues, and no foreign solid is named. One is named only if it's favoured at the end of every dose (in unlimited growth, of the precursor's), among the elements and the incomplete set of compounds, nearly all binary, that were calculated. The face also has to hold over one atom a nm² of each of its foreign elements, even if only in whole ligands, so a solid may be favoured within a window too. Of several, the one that gains most for each of its atoms is named, though another may be more stable. All four functionals put every checked deposition from a halide, a carbonyl or RuO4 too far uphill, by about half of its enthalpy's mean size, so a lack of growth, or etching, may be false even where they agree.", "doubt": "The precursor's carbon has no sink in the model's main runs, so any that stays shuts the face, and limits the growth by assumption. A lack of deposition by the precursor alone, or a window's upper end, is therefore no sign that it's stable. In the other limit, if its carbon can also become graphite with no barrier, which may be too easy, the precursor alone first goes on depositing at 300 °C in rev-vdW-DF2. Only bare C atoms and chains become graphite, so any other fragments can jam the face, and delay that by over 100 K.", "rev-vdW-DF2": {"outcomes": {"50 to 75 °C": "no growth of Ru, with solid RuO2 favoured", "100 to 375 °C": "self-limited growth", "400 to 425 °C": "self-limited growth; the precursor by itself deposits more if its residues can form RuC (which is unstable to its elements at 300 °C, and so stands for an impure film)", "450 to 650 °C": "unlimited growth, with solid C favoured; the precursor by itself deposits more if its residues can form RuC (which is unstable to its elements at 300 °C, and so stands for an impure film)"}, "°C": [100, 150, 200, 250, 300, 350, 400], "Ru in a cycle": [2.5, 3.6, 3.8, 3.9, 3.9, 3.9, 4.0], "Ru from the precursor alone, with no sink for its carbon": [0, 0, 0, 0, 0.01, 0.12, 0.43], "the same if its residues can form solids": [0, 0, 0.0057, 0, 0.0053, 0.26, 1.4], "Ru from the precursor alone, if its residues can form solids, and its carbon graphite, with no barrier": [0.018, 0, 0, 0, 5.3, 5.5, 9.0], "C left in broken ligands by its first dose": [8.2, 15, 16, 15, 15, 14, 13], "at_75_°C_where_the_cycles_give_no_growth": {"left_on_each_nm2": {"O*": 16, "H*": 5.3, "RuO(tmm)*": 2.4}}}, "r²SCAN+rVV10": {"outcomes": {"50 to 125 °C": "no growth of Ru, with solid RuO2 favoured", "150 to 400 °C": "self-limited growth", "425 to 450 °C": "self-limited growth; the precursor by itself deposits more if its residues can form RuC (which is unstable to its elements at 300 °C, and so stands for an impure film)", "475 to 650 °C": "unlimited growth, with solid C favoured; the precursor by itself deposits more if its residues can form RuC (which is unstable to its elements at 300 °C, and so stands for an impure film)"}, "°C": [100, 150, 200, 250, 300, 350, 400], "Ru in a cycle": [0, 2.9, 3.7, 3.9, 3.9, 3.9, 3.9], "Ru from the precursor alone, with no sink for its carbon": [0.014, 0, 0, 0, 0, 0.042, 0.21], "the same if its residues can form solids": [0.014, 0, 0, 0, 0, 0.067, 0.51], "Ru from the precursor alone, if its residues can form solids, and its carbon graphite, with no barrier": [0.015, 0, 0, 0, 0.0056, 5.4, 6.0], "earlier_cycles_that_did_grow_where_the_last_doesn't,_if_ten_or_more": {"125 °C": 13}, "C left in broken ligands by its first dose": [7.9, 11, 16, 16, 15, 15, 14], "at_125_°C_where_the_cycles_give_no_growth": {"left_on_each_nm2": {"O*": 16, "H*": 7.6, "RuO(tmm)*": 2.4}}}, "optB88-vdW": {"outcomes": {"50 to 75 °C": "no growth of Ru, with solid RuO2 favoured", "100 to 350 °C": "self-limited growth", "375 to 650 °C": "unlimited growth, with solid C favoured; the precursor by itself deposits more if its residues can form RuC (which is unstable to its elements at 300 °C, and so stands for an impure film)"}, "°C": [100, 150, 200, 250, 300, 350, 400], "Ru in a cycle": [2.6, 3.7, 3.7, 3.9, 3.9, 3.9, 4.0], "Ru from the precursor alone, with no sink for its carbon": [0, 0, 0, 0.0052, 0.024, 0.96, 3.9], "the same if its residues can form solids": [0, 0, 0.006, 0, 0.047, 1.1, 6.3], "Ru from the precursor alone, if its residues can form solids, and its carbon graphite, with no barrier": [0, 0, 0, 0, 5.2, 5.5, 10], "C left in broken ligands by its first dose": [8.3, 16, 15, 15, 15, 14, 12], "at_75_°C_where_the_cycles_give_no_growth": {"left_on_each_nm2": {"O*": 16, "H*": 2.9, "RuO(tmm)*": 2.4}}}, "RPBE": {"outcomes": {"50 to 100 °C": "no growth of Ru, with solid RuO2 favoured", "125 to 350 °C": "self-limited growth", "375 to 425 °C": "no growth of Ru", "450 to 650 °C": "etching"}, "°C": [100, 150, 200, 250, 300, 350, 400], "Ru in a cycle": [0, 2.4, 2.1, 1.6, 1.1, 0.87, -0.067], "Ru from the precursor alone, with no sink for its carbon": [0, 0, 0, 0, 0, 0, 0], "Ru from the precursor alone, if its residues can form solids, and its carbon graphite, with no barrier": [0, 0, 5.4, 58, 910, 3600, 4700], "C left in broken ligands by its first dose": [5.5, 9.5, 9.1, 7.7, 5.0, 4.2, 4.2], "at_100_°C_where_the_cycles_give_no_growth": {"left_on_each_nm2": {"O*": 16, "RuO(tmm)*": 2.4}}}, "rev-vdW-DF2, if every adsorbate crowds every other": {"50 to 225 °C": "no growth of Ru, with solid RuO2 favoured", "250 °C": "no growth of Ru, with solid C favoured", "275 to 300 °C": "self-limited growth, with solid C favoured", "325 to 350 °C": "self-limited growth", "375 to 650 °C": "unlimited growth, with solid C favoured; the precursor by itself deposits more if its residues can form RuC (which is unstable to its elements at 300 °C, and so stands for an impure film)"}}, "one_simulated_cycle": {"about": "Cycle 3 of rev-vdW-DF2's simulation at 250 °C, on each nm². Only the largest amounts are given.", "doses": [{"dose": "Ru(tmm)(CO)3", "gases_given_off_less_taken_up": {"CO(g)": 12, "H2(g)": 9.2, "Ru(tmm)(CO)3(g)": -3.9}, "left_after_its_purge": {"CHCC*": 5.2, "O*": 3.9, "CH*": 0.085}}, {"dose": "O3", "gases_given_off_less_taken_up": {"O2(g)": 25000000, "O3(g)": -17000000, "CO2(g)": 16, "H2(g)": 2.6, "H2O(g)": 0.065}, "left_after_its_purge": {"O*": 16}}, {"dose": "H2", "gases_given_off_less_taken_up": {"H2(g)": -12, "H2O(g)": 12}, "left_after_its_purge": {"O*": 3.9}}]}, "simulated_window_up_to_400_°C": {"rev-vdW-DF2": "100 to 375 °C", "r²SCAN+rVV10": "150 to 400 °C", "optB88-vdW": "100 to 350 °C", "RPBE": "125 to 350 °C", "agreement": "All have one, and share 150 to 350 °C.", "rev-vdW-DF2, if every adsorbate crowds every other": "325 to 350 °C", "what the precursor's own deposition leaves of each window if its carbon can also become graphite with no barrier": {"rev-vdW-DF2": "100 to 275 °C", "r²SCAN+rVV10": "150 to 300 °C", "optB88-vdW": "100 to 275 °C", "RPBE": "125 to 175 °C"}, "caveat": "Within rev-vdW-DF2's window, a long dose of the precursor by itself favours solid C. It might go on decomposing on that solid, which the model can't show, so a real window may end far lower.", "solids_within_a_cycle": "At 250 °C rev-vdW-DF2 favours solid C after Ru(tmm)(CO)3, by 1.01 eV an atom; and RuO2 after O3, by 0.84 eV an atom. The model keeps such atoms on top, for another dose to remove, so a real film may be less pure, or that solid.", "self-limited growth, without the window's other conditions": {"rev-vdW-DF2": "100 to 400 °C", "r²SCAN+rVV10": "150 to 400 °C", "optB88-vdW": "100 to 350 °C", "RPBE": "125 to 350 °C"}}}